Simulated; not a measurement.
{"formula": "AgO", "space_group": "P2_1/c", "property": "Bader charges", "method": {"name": "r²SCAN, with Bader's analysis of the density", "program": "our DFT code", "known_error": "In our tests on over 100 crystals, our DFT code's and VASP's mean charges of an element differed by 0.01 e in the median, and by about 0.3 e at most, in perchlorates, where our DFT code's match a calculation with all the electrons."}, "notes": ["Sites are numbered by element in the order of the structure's list, and are given only where an element's atoms differ by 0.05 e or more.", "A Bader charge is not an oxidation state: in a salt it's usually smaller, and in an alloy it also counts how the atoms share the space.", "Our own script averages the atoms' charges, and gives any maximum of the density on a bond between two like atoms of a non-metal or metalloid to those atoms."], "caution": "The crystal's structure or ground state is in some doubt; see the notes after the results.", "structure": {"cell": {"a": 5.797, "b": 3.529, "c": 5.535, "beta": 107.12}, "sites": [["Ag", "2a", 0, 0, 0], ["Ag", "2d", 0.5, 0, 0.5], ["O", "4e", 0.2068, 0.1685, 0.7803]], "relaxed_in": "r²SCAN", "starting_structure": "a measured one from the Crystallography Open Database"}, "values": {"mean_charges_e": {"Ag": 0.91, "O": -0.91}, "charges_of_unlike_sites_e": {"Ag1": 1.14, "Ag2": 0.69}, "mean_basin_volumes_Å3": {"Ag": 16.0, "O": 11.1}}, "ground_state": {"method": "r²SCAN", "program": "our DFT code", "energy_above_hull_meV_per_atom": 0, "magnetic_order": "none"}, "notes_on_the_results": {"notes": ["The remaining notes are on the crystal's structure and ground state.", "In r²SCAN, a gap as narrow as this crystal's is often half the real one, or less."]}, "run_times": {"this_property": ["Our DFT code, r²SCAN single point with Bader charges (8 atoms, 336 k-points): 8 s on 4 vCPUs (AMD EPYC)."]}}